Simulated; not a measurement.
{"formula": "Mg6Bi3Sb", "space_group": "Cmc2_1", "property": "refractive index and optical absorption", "method": {"name": "r²SCAN with spin–orbit coupling, by independent particles, with the shift that would give HSE06's gap without the coupling, and without excitons, local fields or phonons", "program": "dft", "known_error": "In our tests it missed 15 measured gaps of compounds of Tl, Pb or Bi by 0.4 eV on average, mostly too low, and eight refractive indices were 4% too high."}, "notes": ["Each transition is smeared by 0.1 eV, which limits how well an onset is placed.", "The remaining notes are on the crystal's structure and ground state.", "The ground state's two gaps alone don't show whether spin–orbit coupling has inverted the bands.", "Without spin–orbit coupling, the gap in r²SCAN+rVV10 of a compound of Pb, Bi or Po can be far wider than the real one, as it is in PbTe and Bi₂Te₃.", "With spin–orbit coupling a gap in r²SCAN+rVV10 is usually too narrow, unless the bands are inverted, so it needn't be nearer the real one than the gap without."], "caution": "Some of these results are doubtful; see the notes after them.", "structure": {"cell": {"a": 11.742, "b": 13.992, "c": 7.144}, "sites": [["Mg", "4a", 0, 0.0237, 0], ["Mg", "4a", 0, 0.2081, 0.3248], ["Mg", "8b", 0.155, 0.4853, 0.4095], ["Mg", "8b", 0.1601, 0.2548, 0.8982], ["Bi", "4a", 0, 0.3911, 0.137], ["Bi", "8b", 0.2072, 0.1126, 0.1841], ["Sb", "4a", 0, 0.1534, 0.6925]], "relaxed_in": "r²SCAN+rVV10", "starting_structure": "a calculated one from the Alexandria database"}, "values": {"refractive_index_at_long_wavelengths": 3.73, "electronic_permittivity": 13.9, "refractive_index_at_589_nm": 4.26, "refractive_index_at_589_nm_by_polarisation": {"along a": 4.24, "along b": 4.2, "along c": 4.33}, "birefringence_at_long_wavelengths": 0.205, "birefringence_at_589_nm": 0.131, "abbe_number": null, "onset_of_direct_absorption_at_1_per_μm_eV": 0.4, "onset_above_band_gap_eV": 0.0, "onset_of_direct_absorption_at_10_per_μm_eV": 1.59, "direct_absorption_at_589_nm_per_μm": 26, "efficiency_of_an_ideal_solar_cell_0.5_μm_thick_by_direct_absorption_percent": 8.3}, "ground_state": {"method": "r²SCAN+rVV10", "program": "dft", "energy_above_hull_meV_per_atom": 51, "magnetic_order": "none"}, "notes_on_the_results": {"notes": ["Every transition is moved down by 0.01 eV, which without the coupling would make the least direct gap 0.81 eV, as in HSE06. The coupling narrows r²SCAN's least direct gap by 0.41 eV, to 0.41 eV, which the shift makes 0.40 eV. It narrows r²SCAN's band gap by 0.41 eV, and the same change turns the 0.81 eV in HSE06 into 0.40 eV.", "The polarisations' onsets lie close together: their spread, from where one reaches 1 per μm to where all do, is 0.07 eV.", "Up to 7 eV, the mean ε₂, smoothed by 0.1 eV, has a peak of 20 at 3.2 eV.", "Light of 589 nm lies above the direct gap, so the index there is the real part of a complex one, which we haven't tested and which can change fast with the wavelength. The mean index rises by 0.0438 from 656 to 486 nm, for an Abbe number of 74.5, which doesn't count, since the crystal absorbs at or near those wavelengths.", "Sunlight (AM1.5G) offers 67.0 mA/cm² above the band gap of 0.40 eV, of which a film 500 nm thick on a mirror, with no reflection at its front, absorbs 59.0. With only the radiative loss of a perfect absorber with that gap, a film's efficiency would be 8.3%.", "Without the coupling, by the same functional and shift, absorption would reach 1 per μm at 1.11 eV, which is 0.30 eV above its band gap of 0.81 eV; at 589 nm the absorption would be 19 per μm and the index 4.50; a film's efficiency would be 22.9%.", "The coupling could be strong enough here to have inverted the bands, which this crystal's symmetry wouldn't show. If it has, this isn't an ordinary insulator's spectrum."]}, "run_times": {"this_property": ["r²SCAN single point, 2 runs (20 atoms): 14 s (16 k-points) and 36 s (64 k-points) on 4 vCPUs (AMD EPYC).", "r²SCAN single point with band energies (20 atoms, 48 k-points, bands at 67 k-points): 25 s on 16 vCPUs (AMD EPYC).", "r²SCAN single point with band energies (20 atoms, 48 k-points, bands at 4 k-points): 25 s on 4 vCPUs (AMD EPYC).", "HSE06 single point with band energies (20 atoms, 36 k-points, bands at 5 k-points): 66 s on 32 vCPUs (Intel Xeon).", "r²SCAN+SOC single point with band energies (20 atoms, 32 k-points, with a search for the band edges over many further k-points): 44 s on 16 vCPUs (AMD EPYC).", "r²SCAN+SOC ground state and band symmetries (20 atoms, 4×4×4 k-mesh): 5.4 min on 16 vCPUs (AMD EPYC).", "r²SCAN+SOC single point with independent-particle optics (20 atoms, 75 k-points, 600-point k-mesh for the optics, 446 bands): 17 min on 16 vCPUs (AMD EPYC).", "r²SCAN single point with independent-particle optics (20 atoms, 75 k-points, 600-point k-mesh for the optics, 223 bands): 2.2 min on 16 vCPUs (AMD EPYC).", "r²SCAN single point with independent-particle optics (20 atoms, 54 k-points, 223 bands, k·p interpolation between the k-points): 4.1 min on 4 vCPUs (AMD EPYC).", "Together these used 7.7 vCPU-hours."]}}